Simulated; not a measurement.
{"formula": "Co2Sn13", "space_group": "P-1", "property": "relaxed structure and formation energy", "method": {"name": "r²SCAN", "program": "dft", "known_error": "On alloys and other crystals with few anions or none in our tests, it missed measured formation enthalpies by 0.05 eV per atom and volumes by 1.5% on average. Its competing phases and elements may have used one too. Put on one zero, their energies agreed within 0.13 meV per atom in nine of ten, but about one magnetic run in fifty ended in another state."}, "notes": ["The values with spin–orbit coupling rest on a further run, with no atom moved. All the others leave it out.", "The hull is built from a list of measured and predicted phases of these elements, in the same method. Most of those were relaxed by a learned potential and then loosely by DFT, which in a few left the potential's cell as it was.", "In our tests the cohesive energies of 22 transition metals missed by 0.4 eV per atom on average, and a compound carries its elements' errors in proportion.", "The states at the Fermi level are averaged over about 0.1 eV.", "A label such as Sn1 counts that element's sites, in the structure's order.", "The formation energy is relative to ferromagnetic fcc Co (lower in r²SCAN than its usual form) and grey Sn.", "Our list of phases has no other structure of this formula, so none was compared.", "r²SCAN puts the magnetic metals Cr, Fe and Co too low in energy beside many of their compounds, so one that has been made can seem unstable, most of all where that element is among its competing phases. In our tests, the formation energies of CoSb, Co₂P, Zr₂Co, HfCo₂, FeGe, FeSi and Cr₃Si lay about 0.1 to 0.2 eV per atom above measured ones, but those of Pt's alloys with Cr or Fe (CrPt₃, FePt, FePt₃ and Fe₃Pt) lay about as far below. r²SCAN puts grey tin, the reference for Sn, about 0.1 eV per atom too far below white tin, the metal (against the real difference in Mehl et al., arXiv:2010.07168). So a metal's formation energy can be about 0.1 eV too high for each Sn atom, as our fit to measured intermetallics also finds, with a wide scatter. That changes its energy above the hull only where elemental Sn is a competing phase."], "structure": {"cell": {"a": 6.883, "b": 6.913, "c": 8.971, "alpha": 65.85, "beta": 87.51, "gamma": 85}, "sites": [["Co", "2i", 0.1004, 0.9613, 0.2639], ["Sn", "1a", 0, 0, 0], ["Sn", "2i", 0.0368, 0.3585, 0.1706], ["Sn", "2i", 0.2279, 0.2417, 0.6628], ["Sn", "2i", 0.2247, 0.9144, 0.5419], ["Sn", "2i", 0.2295, 0.5802, 0.3318], ["Sn", "2i", 0.4051, 0.5125, 0.8179], ["Sn", "2i", 0.4365, 0.0729, 0.1366]], "relaxed_in": "r²SCAN", "before_relaxation": {"source": "a calculated one from the Alexandria database", "space_group": "P-1", "cell": {"a": 6.96, "b": 6.965, "c": 8.883, "alpha": 66.94, "beta": 87.01, "gamma": 85.52}, "sites": [["Co", "2i", 0.1062, 0.96, 0.2698], ["Sn", "1a", 0, 0, 0], ["Sn", "2i", 0.0818, 0.3595, 0.1605], ["Sn", "2i", 0.2078, 0.2638, 0.6613], ["Sn", "2i", 0.2145, 0.9061, 0.5608], ["Sn", "2i", 0.2529, 0.5889, 0.3317], ["Sn", "2i", 0.3901, 0.5116, 0.834], ["Sn", "2i", 0.4555, 0.0451, 0.1564]]}}, "values": {"formation_energy_eV_per_atom": 0.126, "energy_above_hull_meV_per_atom": 126, "cohesive_energy_eV_per_atom": 3.33, "band_gap_eV": 0.0, "states_at_fermi_level_per_eV_per_atom": 0.35, "unenhanced_sommerfeld_coefficient_mJ_per_K2_per_mol_of_atoms": 0.84, "density_g_per_cm3": 7.11, "volume_Å3_per_atom": 25.87, "magnetic_order": "none", "formation_energy_with_spin_orbit_eV_per_atom": 0.129, "band_gap_with_spin_orbit_eV": 0.0, "states_at_fermi_level_with_spin_orbit_per_eV_per_atom": 0.36, "dimensions_of_bonding": 3, "is_polar": false, "nearest_neighbours_Å": {"Co–Sn": 2.4, "Sn–Sn": 2.88}, "neighbours": {"Co": "7 Sn (6 at 2.40 to 2.68 and 1 at 3.05 Å)", "Sn1": "2 Co at 2.40 Å (180° apart) and 2 Sn at 3.21 Å", "Sn2 and Sn7": "1 Co at 2.52 to 2.57 Å and 5 Sn at 2.92 to 3.33 Å", "Sn3": "1 Co at 2.68 Å and 6 Sn at 2.88 to 3.28 Å", "Sn4": "2 Co at 2.56 and 3.05 Å and 4 Sn at 2.88 to 3.22 Å", "Sn5": "1 Co at 2.54 Å and 4 Sn at 2.92 to 3.28 Å", "Sn6": "7 Sn at 2.94 to 3.50 Å"}, "lowest_mixture_of_other_formulas": [{"formula": "Sn", "share_of_atoms": 0.867}, {"formula": "Co", "share_of_atoms": 0.133}], "energy_above_that_mixture_meV_per_atom": 126}, "notes_on_the_results": {"notes": ["DFT reaches this structure both by itself and after a learned potential has taken the relaxation's first steps. No distortion of lower symmetry was looked for, except any that an order of spins or orbitals brings, so the crystal may be unstable against one.", "No lower state came from starting with parallel or opposed spins."]}, "run_times": {"relaxation_and_ground_state": ["The learned potential PET-OMat, first guess at the structure, which DFT may not use (15 atoms): 10 s on 4 vCPUs (AMD EPYC).", "r²SCAN single point, 5 runs (15 atoms): from 21 s (24 k-points, spin-polarised) to 3.9 min (240 k-points) on 4 vCPUs, summing to 7.4 min.", "r²SCAN single point, 4 runs (spin-polarised, light settings): from 4 s (30 atoms, 48 k-points) to 4 s (30 atoms, 60 k-points) on one H100 GPU, summing to 14 s.", "r²SCAN single point, 5 runs (light settings): from 9 s (15 atoms, 96 k-points) to 36 s (15 atoms, 100 k-points, spin-polarised) on 16 vCPUs, summing to 1.8 min.", "r²SCAN relaxation (15 atoms, 120 k-points, 8 steps): 5 s on one H100 GPU.", "r²SCAN relaxation (15 atoms, 48 k-points, 8 steps): 15 s on 16 vCPUs (AMD EPYC).", "r²SCAN single point with band energies (15 atoms, 120 k-points, bands at 314 k-points): 1.9 min on 4 vCPUs (Intel Xeon 6975P-C).", "r²SCAN single point with density of states (15 atoms, 60 k-points, 480-point k-mesh for the density of states): 2.2 min on 4 vCPUs (Intel Xeon Platinum 8488C).", "r²SCAN+SOC single point with density of states (15 atoms, 60 k-points, 480-point k-mesh for the density of states): 6 s on one H100 GPU.", "Together these used 80 vCPU-minutes and 25 s of an H100."]}}